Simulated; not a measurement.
{"material": "Fm-3m Ag(100) on Pnnm PtGe₂(101)", "family": "joints between two conductors", "design": {"substrate": "PtGe2", "film": "Ag", "fit": 1}, "method": "One abrupt interface between two stoichiometric slabs in vacuum, at 0 K, with the film strained to the substrate. Indices are on the axes of each space group's standard setting. Each crystal was relaxed beforehand in r²SCAN+rVV10 in VASP. The learned potential PET-MAD ranked its faces and endings, and with D3 chose the arrangement, and but for magnetic metals and some other magnets set the film's thinning and inner displacements and each slab's far face, which DFT holds as they are. r²SCAN+rVV10 in our DFT code (PAW, 480 eV, dipole correction) relaxed up to 6 Å on each side of the interface, and the same atoms of each slab alone, for up to three pairs of endings. The values are those of the pair with the highest work of separation less the cost of its two cuts, which is the potential's. That pair's bare substrate is then looked up in a table, made once beforehand, of the slabs that this library's calculations relaxed for the same cut of that face. The lowest in the same cell and on the same k-mesh is taken, unless one on another mesh, or in a smaller cell that tiles this one, is clearly lower. Any with more paired anions is passed over. The table's slab is run as it stands, in this cell and on this k-mesh, and here it's 0.11 J/m² lower than the search's own. So the work of separation, the substrate's bare levels and the contact potential are that slab's. The bare film is the search's own, and may not be its lowest.", "check_against_measurements": {"summary": "The works were compared with published values for 30 pairs. The 6 pairs of solid elements, whose values rest on estimated surface energies, were 0.27 J/m² off (root mean square), but the 24 of a metal on a carbide, nitride or boride, mostly measured as liquid drops and then raised by 28% (the median by which the solid metals' calculated surface energies exceed their liquids' measured surface tensions), were 1.3 J/m² too high on average, and their differences hardly beat predicting none (1.15 against 1.26 J/m²). The work functions of 41 faces, nearly all of elements, were 0.31 eV off, and 0.11 eV too low on average. Works between other compounds, and the distance, are unchecked. About a fifth of the library was added after this comparison: most of its magnets, ordered alloys and semimetals, every crystal of over 24 atoms, and those with Pr, Nd or a noble gas.", "properties": {"work of separation": {"bar": "missed, with an error in a change of 1.18 J/m², against a bar of 0.45 and 1.44 for predicting no change", "least_change_taken_as_resolved": "1.45 J/m²"}, "contact potential": {"bar": "missed, with an error in a change of 0.41 eV, against a bar of 0.30 and 0.82 for predicting no change", "least_change_taken_as_resolved": "0.45 eV"}}}, "warnings": ["Nothing tests how far the two crystals would react in time, or whether this interface could be grown. Other faces, endings or oxygen contents can give very different values."], "caution": "Some of these results are doubtful; see the notes after them.", "substrate": {"formula": "PtGe2", "space_group": "Pnnm", "lattice_lengths_A": [5.759, 6.216, 2.939], "face": "(101)", "cells_in_the_ending": 1, "outer_planes_before_relaxing": "Ge₂, Pt₂ at 0.4 Å, Ge₂ at 0.9 Å, Ge₂ at 2.6 Å", "on_the_relaxed_bare_face": "each element's outermost atom lies at a depth of 0.0 Å for Pt and 0.0 Å for Ge", "bare_work_function_eV": 4.55}, "film": {"formula": "Ag", "space_group": "Fm-3m", "lattice_lengths_A": [4.083, 4.083, 4.083], "face": "(100)", "cells_in_the_ending": 1, "outer_planes_before_relaxing": "Ag, Ag at 2.0 Å", "note": "The lattice lengths are the unstrained crystal's, and the bare levels the strained film's.", "bare_work_function_eV": 4.32}, "fit": "5 cells of Ag(100) on 1 of PtGe₂(101), with [031] along [010], in 40.2 Å² and 60 atoms; the film is strained by +0.1% and −3.7% in the plane and +2.5% along its normal", "values": {"work_of_separation_J_per_m2": 1.86, "shortest_distance_across_A": 2.7, "contact_potential_eV": -0.22}, "standard_errors": {}, "definitions": {"work_of_separation_J_per_m2": "The energy to part the interface into two relaxed slabs, with the film still strained.", "shortest_distance_across_A": "The shortest distance between an atom of the substrate and one of the film.", "contact_potential_eV": "The film's work function less the substrate's, on the bare faces that join."}, "search": ["the learned potential PET-MAD, with D3's dispersion, relaxed 32 placings, and has a work of separation of 2.09 J/m² for this one, against its own bare slabs", "PtGe₂ ends, before relaxing and in one cell of its face, in Ge₂, Pt₂ at 0.4 Å, Ge₂ at 0.9 Å, Ge₂ at 2.6 Å"], "other_endings": [], "bonding": "shortest distance across 2.70 Å (Ag–Ge, the film's atom first); contacts within 1.17 times their covalent radii and 0.7 Å of both atoms' shortest: Ag–Ge 19.9 per nm² at 2.70–3.00 Å, Ag–Pt 10.0 per nm² at 2.72–3.23 Å", "structure": {"cell_A": [[6.216, 0.0, 0.0], [0.0, 6.465, 0.0], [0.0, 0.0, 38.4]], "symbols": "Ge Ge Pt Pt Ge Ge Ge Ge Pt Pt Ge Ge Ge Ge Pt Pt Ge Ge Ge Ge Pt Pt Ge Ge Ge Ge Pt Pt Ge Ge Ag Ag Ag Ag Ag Ag Ag Ag Ag Ag Ag Ag Ag Ag Ag Ag Ag Ag Ag Ag Ag Ag Ag Ag Ag Ag Ag Ag Ag Ag", "substrate_atoms": 30, "positions_from_the_learned_potential_A": [[2.3, 4.62, 7.41], [0.83, 1.39, 7.42], [0.06, 5.57, 7.77], [3.07, 2.34, 7.77], [3.97, 0.02, 7.89], [5.38, 3.25, 7.88], [2.3, 3.18, 9.94], [0.81, 6.41, 9.95], [6.2, 4.03, 10.29], [3.12, 0.8, 10.29], [3.92, 4.93, 10.68], [5.4, 1.7, 10.68], [2.32, 1.82, 12.47], [0.79, 5.05, 12.47], [0.0, 2.67, 12.91], [3.11, 5.9, 12.91], [3.9, 3.53, 13.34], [5.43, 0.29, 13.34], [2.31, 0.43, 15.11], [0.83, 3.66, 15.09], [0.02, 1.32, 15.52], [3.11, 4.53, 15.53], [3.91, 2.17, 15.97], [5.42, 5.38, 15.86], [2.29, 5.4, 17.82], [0.82, 2.2, 17.84], [0.01, 6.31, 18.02], [3.12, 3.06, 18.2], [3.94, 0.69, 18.45], [5.41, 4.0, 18.54], [1.48, 5.43, 30.99], [2.1, 0.9, 28.92], [1.49, 5.43, 26.83], [2.1, 0.91, 24.75], [1.51, 5.44, 22.66], [2.04, 0.92, 20.4], [2.72, 2.85, 30.99], [3.35, 4.78, 28.92], [2.73, 2.85, 26.83], [3.36, 4.78, 24.74], [2.72, 2.85, 22.66], [3.34, 4.81, 20.51], [5.21, 4.14, 30.99], [5.83, 6.08, 28.92], [5.22, 4.14, 26.83], [5.83, 6.08, 24.73], [5.22, 4.13, 22.66], [5.83, 6.06, 20.68], [0.24, 1.55, 30.99], [0.86, 3.49, 28.92], [0.24, 1.55, 26.83], [0.86, 3.49, 24.74], [0.26, 1.55, 22.65], [0.92, 3.5, 20.55], [3.97, 0.26, 30.99], [4.59, 2.2, 28.92], [3.97, 0.26, 26.83], [4.59, 2.19, 24.73], [3.93, 0.27, 22.63], [4.61, 2.2, 20.6]], "relaxed_positions_A": [[2.3, 4.62, 7.41], [0.83, 1.39, 7.42], [0.06, 5.57, 7.77], [3.07, 2.34, 7.77], [3.97, 0.02, 7.89], [5.38, 3.25, 7.88], [2.3, 3.18, 9.94], [0.81, 6.41, 9.95], [6.2, 4.03, 10.29], [3.12, 0.8, 10.29], [3.92, 4.93, 10.68], [5.4, 1.7, 10.68], [2.32, 1.82, 12.47], [0.79, 5.05, 12.47], [0.0, 2.67, 12.91], [3.11, 5.9, 12.91], [3.9, 3.53, 13.34], [5.43, 0.29, 13.34], [2.33, 0.44, 15.12], [0.82, 3.67, 15.08], [0.01, 1.33, 15.52], [3.11, 4.54, 15.5], [3.89, 2.19, 15.99], [5.43, 5.39, 15.87], [2.3, 5.43, 17.81], [0.82, 2.24, 17.83], [0.01, 6.36, 18.0], [3.11, 3.1, 18.23], [3.93, 0.72, 18.44], [5.42, 4.05, 18.54], [1.48, 5.43, 30.99], [2.1, 0.91, 28.93], [1.49, 5.44, 26.83], [2.1, 0.91, 24.75], [1.5, 5.44, 22.66], [2.05, 0.92, 20.45], [2.72, 2.85, 30.99], [3.34, 4.79, 28.93], [2.73, 2.85, 26.83], [3.36, 4.79, 24.74], [2.73, 2.86, 22.65], [3.34, 4.82, 20.52], [5.21, 4.14, 30.99], [5.83, 6.08, 28.93], [5.21, 4.14, 26.83], [5.83, 6.08, 24.73], [5.22, 4.13, 22.66], [5.83, 6.07, 20.67], [0.23, 1.55, 30.99], [0.86, 3.49, 28.93], [0.24, 1.56, 26.83], [0.87, 3.5, 24.75], [0.25, 1.56, 22.66], [0.92, 3.5, 20.56], [3.96, 0.26, 30.99], [4.59, 2.2, 28.93], [3.97, 0.26, 26.83], [4.59, 2.2, 24.74], [3.94, 0.27, 22.64], [4.6, 2.21, 20.6]], "largest_force_eV_per_A": 0.014}, "notes_on_the_results": {"warnings": ["Alone, the slab of PtGe₂ has rearranged, moving an atom of Ge by 1.6 Å. Its bare levels are that slab's, and the work is measured against it.", "The method joins the film to the table's slab again only where under 0.5 J/m² of work is left, so this joined cell is the search's own, and may not be the lowest. A lower one would have a higher work, and could have another line-up and dipole.", "The comparison with measurements had each search's own bare slabs and joined cell, so it doesn't test a work that is found this way."]}, "run_times": ["structure search with the learned potential PET-MAD and D3 (60 atoms): 86 s on 16 vCPUs (AMD EPYC).", "r²SCAN+rVV10 relaxation of a slab in our DFT code, 3 runs (30 to 60 atoms): 28 to 170 s each on 16 vCPUs (AMD EPYC, Intel Xeon).", "r²SCAN+rVV10 single point of a slab in our DFT code, 3 runs (30 to 60 atoms): 23 to 134 s each on 16 vCPUs (AMD EPYC).", "r²SCAN+rVV10 single point of the table's slab in our DFT code (30 atoms): 66 s on 16 vCPUs (Intel Xeon)."]}